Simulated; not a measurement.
{"formula": "KTaBr6", "space_group": "F-43m", "property": "band gap", "method": {"name": "HSE06, without phonons or spin–orbit coupling, but for the values that name the coupling", "program": "dft", "known_error": "We have no test on such crystals, and in our tests on other compounds of early transition metals HSE06 was usually wider than the measured gap, mostly an edge of absorption, by 0.4 to 1.0 eV."}, "notes": ["The change that spin–orbit coupling makes to the gap is from HSE06 made self-consistent with it."], "caution": "The crystal's structure or ground state is in some doubt; see the notes after the results.", "structure": {"cell": {"a": 10.346}, "sites": [["K", "4a", 0, 0, 0], ["Ta", "4c", 0.25, 0.25, 0.25], ["Br", "24g", 0.0068, 0.25, 0.25]], "relaxed_in": "r²SCAN+rVV10", "starting_structure": "a calculated one, made by putting other elements into a structure from the Materials Project or the Crystallography Open Database and relaxing it with the learned potential PET-OMat"}, "values": {"band_gap_eV": 2.72, "gap_type": "indirect, but nearly direct", "valence_top_at": "Γ", "conduction_bottom_at": "X", "least_direct_gap_eV": 2.73, "least_direct_gap_at": "Γ", "band_gap_with_spin_orbit_eV": 2.54, "gap_type_with_spin_orbit": "direct, or nearly so", "least_direct_gap_with_spin_orbit_eV": 2.54}, "ground_state": {"method": "r²SCAN+rVV10", "program": "dft", "energy_above_hull_meV_per_atom": 26, "band_gap_eV": 2.02, "band_gap_with_spin_orbit_eV": 1.84, "magnetic_order": "none"}, "notes_on_the_results": {"notes": ["The remaining notes are on the crystal's structure and ground state.", "The crystal's relaxation began in space group R3m with 8 atoms in the primitive cell, and ended within 0.03 Å of the higher symmetry of space group F-43m.", "The crystal lies 26 meV per atom above another structure of this formula, one built by analogy with a form of KTaCl₆, in space group C2/c."]}, "run_times": {"this_property": ["HSE06 single point with band energies (8 atoms, 50 k-points, bands at 2 k-points): 15 s on 16 vCPUs (AMD EPYC).", "HSE06 single point (8 atoms, 16 k-points): 8 s on 16 vCPUs (AMD EPYC).", "HSE06+SOC single point (8 atoms, 16 k-points): 25 s on 16 vCPUs (AMD EPYC).", "Together these used 13 vCPU-minutes."]}}